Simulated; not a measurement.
{"material": "amorphous Zr₇₇Al₂₃ oxide", "nominal_atomic_percent": {"Al": 7.97, "O": 65.34, "Zr": 26.69}, "how_its_cells_were_made": "The learned potential PET-MAD-S 1.6 cooled 6 melts of about 100 atoms (starting temperature 3200 to 3900 K) at 70 to 85 K/ps, with its pressure corrected to DFT's, to 45% of their starting temperature, and then to 300 K in a few ps. VASP, in r²SCAN+rVV10 without spin, then relaxed each glass's atoms and volume at 0 K. Springs kept the hot anions from pairing. So fast a quench leaves more disorder than a real glass has, and the composition may really crystallise or unmix.", "cell": "Number 5 of 6. One cell's values scatter about the glass's.", "atoms_in_the_cell": {"Al": 8, "O": 66, "Zr": 27}, "structure": {"method": "A learned potential's quench, last relaxed in r²SCAN+rVV10 by our DFT code.", "cubic_cell_side_angstrom": 10.828, "positions_angstrom": {"Al": [[7.52, 2.85, 1.34], [4.19, 3.14, 5.41], [10.36, 4.39, 4.69], [10.31, 10.69, 6.75], [2.55, 0.6, 2.56], [8.68, 2.62, 9.29], [5.15, 7.69, 3.74], [1.38, 1.67, 5.06]], "O": [[7.66, 2.73, 7.87], [9.06, 3.93, 1.54], [9.39, 2.74, 4.27], [10.37, 6.29, 0.03], [10.69, 10.2, 2.39], [7.13, 0.61, 4.58], [5.89, 7.22, 10.6], [8.34, 9.46, 2.34], [6.09, 9.17, 3.79], [3.93, 0.28, 3.54], [9.28, 10.26, 5.38], [5.24, 2.48, 4.11], [3.17, 2.13, 1.61], [1.2, 4.89, 7.71], [10.82, 9.09, 0.01], [0.45, 4.37, 2.74], [1.61, 3.72, 10.7], [2.02, 9.6, 3.31], [3.68, 10.24, 6.24], [2.84, 2.09, 5.91], [4.98, 2.25, 7.11], [5.61, 10.1, 1.2], [1.73, 1.75, 8.5], [8.72, 0.96, 9.92], [5.8, 8.3, 6.48], [10.72, 7.52, 2.65], [1.06, 0.14, 5.95], [0.37, 8.36, 5.43], [9.95, 9.9, 8.29], [7.29, 0.26, 6.97], [4.41, 4.64, 6.43], [3.6, 7.56, 4.54], [5.86, 9.68, 9.2], [2.37, 7.06, 1.94], [5.15, 7.4, 2.06], [2.42, 10.67, 0.92], [5.66, 4.89, 9.42], [0.44, 7.31, 8.48], [8.18, 9.22, 10.58], [3.19, 8.47, 10.81], [8.31, 7.86, 4.86], [6.04, 1.9, 1.68], [1.03, 5.65, 4.81], [7.16, 3.84, 5.69], [3.43, 4.16, 4.02], [10.14, 3.58, 9.08], [5.86, 6.33, 4.59], [7.6, 3.34, 10.44], [3.57, 4.92, 1.55], [6.58, 5.96, 7.14], [8.14, 6.54, 9.42], [7.94, 6.68, 1.43], [2.46, 6.24, 9.96], [2.44, 7.49, 6.72], [9.68, 5.33, 6.25], [9.06, 5.38, 3.85], [0.61, 3.2, 5.53], [3.94, 1.23, 9.74], [4.35, 7.19, 8.32], [9.82, 1.59, 6.99], [8.62, 1.44, 1.83], [8.01, 8.57, 7.88], [2.93, 9.91, 8.74], [6.36, 4.37, 1.64], [0.19, 1.43, 0.69], [1.23, 1.54, 3.35]], "Zr": [[7.7, 5.83, 5.31], [0.49, 2.98, 7.53], [4.67, 3.37, 2.37], [9.62, 8.06, 9.46], [7.19, 9.49, 5.6], [5.78, 0.46, 3.11], [2.06, 1.82, 10.68], [9.85, 8.97, 3.84], [0.76, 5.18, 9.72], [4.47, 6.66, 6.29], [10.33, 2.46, 2.37], [9.45, 10.61, 0.85], [4.28, 10.22, 10.44], [2.36, 9.19, 5.24], [7.74, 10.45, 8.75], [1.39, 8.82, 1.52], [6.03, 3.94, 7.66], [9.69, 5.87, 1.97], [2.52, 7.96, 8.76], [3.95, 6.6, 0.55], [3.47, 0.89, 7.55], [2.18, 5.41, 3.14], [6.84, 8.47, 1.38], [6.4, 7.52, 8.55], [7.09, 5.32, 10.77], [8.06, 1.99, 5.78], [0.46, 6.57, 6.47]]}}, "density": {"method": "The volume that VASP's r²SCAN+rVV10 gave after the learned potential's quench.", "known_error": "It was 4% from the measured density (root mean square) in 45 oxide glasses and dense films.", "g_per_cm3": 4.88}, "thermal_conductivity": {"method": "Calculated by the harmonic theory of Allen and Feldman, in r²SCAN+rVV10 without spin, by our plane-wave PAW DFT code. That relaxed the cell's atoms again at its volume, to 0.003 eV/Å, and found its force constants by perturbation theory, at 500 eV and Γ. They were interpolated to 4×4×4 wavevectors, with the long-ranged forces of the Born charges. A mode's diffusivity sums its couplings to the others by the heat flux, and we gave that sum's delta function a Gaussian's standard deviation of 1.2 meV, which is four spacings of the lower half of the modes. The modes have Bose–Einstein statistics, and the structure is frozen at every temperature. Anharmonicity, the long free paths of sound waves, any electrons' heat and a film's interfaces are left out.", "known_error": "It usually reads low, and it failed its check on films. For about 55 bulk oxide glasses at room temperature, it gave a median 0.8 of the measured value, and 0.65 to 1.1 for eight in ten. About a quarter of those were measured as diffusivities, which we multiplied by our own heat capacities. For 19 oxide and nitride films the median was 0.8 too, but that range was 0.5 to 1.6, and it predicted the changes between one laboratory's films no better than assuming none. In–Zn and In–Ga–Zn oxides read 0.45 to 0.75, and no oxide of Hf or Zr could be checked. Other temperatures are nearly unchecked, and the cold values can be much lower still, as Si₃N₄'s was at 100 K.", "at_300_k_w_per_m_k": 1.04, "along_x_y_and_z_at_300_k_w_per_m_k": [0.98, 1.06, 1.07], "by_temperature_w_per_m_k": {"100 K": 0.482, "150 K": 0.697, "200 K": 0.851, "250 K": 0.959, "300 K": 1.04, "400 K": 1.13, "500 K": 1.18, "600 K": 1.21}}, "dielectric_response": {"method": "Perturbation theory in r²SCAN+rVV10 by our DFT code, on a shifted 2×2×2 mesh, with the ions' part from the harmonic modes at Γ. One soft mode can dominate that part in a cell.", "known_error": "These weren't themselves checked against measurements. In 356 oxide cells both constants were a median 2% above those of a method in VASP, whose static constant erred by about 25% against measured oxides. That one was 1.6 to 1.8 times too high for five of nine films with much La or Zr, and only 0.4 to 0.6 of the four highest measured constants, those of Nb₂O₅, SrTa₂O₆, LaLuO₃ and a bismuth borate.", "electronic_dielectric_constant": 4.24, "static_dielectric_constant": 19.2, "mean_born_charges_e": {"Al": 2.99, "O": -2.46, "Zr": 5.12}}, "run_times": ["r²SCAN+rVV10 relaxation, perturbation theory with a field and Allen–Feldman sums in our DFT code (101 atoms): 591 s on 16 vCPUs (AMD EPYC)."]}